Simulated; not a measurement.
{"formula": "LaScSe2", "space_group": "R-3m", "property": "relaxed structure and formation energy", "method": {"name": "r²SCAN", "program": "dft", "known_error": "On compounds other than oxides and halides in our tests, it missed measured formation enthalpies by 0.06 eV per atom and volumes by 1.6% on average. Its competing phases and elements may have used any of our builds. Put on one zero, their energies agreed within 0.13 meV per atom in nine of ten, but about one magnetic run in fifty ended in another state."}, "notes": ["A learned potential took the relaxation's first steps, and DFT finished it. No distortion of lower symmetry was looked for, except any that an order of spins or orbitals brings, so the crystal may be unstable against one.", "The hull is built from a list of measured and predicted phases of these elements, in the same method. Most of those were relaxed by a learned potential and then loosely by DFT, which in a few left the potential's cell as it was.", "In our tests the cohesive energies of 22 transition metals missed by 0.4 eV per atom on average, and a compound carries its elements' errors in proportion.", "The states at the Fermi level are averaged over about 0.1 eV.", "Our list of phases has no other structure of this formula, so none was compared."], "values": {"formation_energy_eV_per_atom": -2.004, "energy_above_hull_meV_per_atom": 42, "cohesive_energy_eV_per_atom": 5.26, "band_gap_eV": 0.0, "states_at_fermi_level_per_eV_per_atom": 0.56, "unenhanced_sommerfeld_coefficient_mJ_per_K2_per_mol_of_atoms": 1.31, "density_g_per_cm3": 5.88, "volume_Å3_per_atom": 24.14, "magnetic_order": "none", "dimensions_of_bonding": 3, "is_polar": false, "nearest_neighbours_Å": {"Sc–Se": 2.75, "La–Se": 3.04}, "neighbours": {"La": "6 Se at 3.04 Å and 6 La at 4.02 Å [LaSe₆ octahedron, angles 83 to 97°]", "Sc": "6 Se at 2.75 Å [ScSe₆ octahedron, angles 86 to 94°]", "Se": "3 Sc at 2.75 Å and 3 La at 3.04 Å"}, "lowest_mixture_of_other_formulas": [{"formula": "LaSe", "space_group": "Fm-3m", "share_of_atoms": 0.5, "formation_energy_eV_per_atom": -2.256, "structure_is_from": "the Materials Project"}, {"formula": "ScSe", "space_group": "P6_3/mmc", "share_of_atoms": 0.5, "formation_energy_eV_per_atom": -1.836, "structure_is_by_analogy": true}], "energy_above_that_mixture_meV_per_atom": 42}, "structure": {"cell": {"a": 4.023, "c": 20.672}, "sites": [["La", "3a", 0, 0, 0], ["Sc", "3b", 0, 0, 0.5], ["Se", "6c", 0, 0, 0.2383]], "relaxed_in": "r²SCAN", "before_relaxation": {"source": "a calculated one from the Alexandria database", "space_group": "R-3m", "cell": {"a": 4.041, "c": 20.54}, "sites": [["La", "3a", 0, 0, 0], ["Sc", "3b", 0, 0, 0.5], ["Se", "6c", 0, 0, 0.2388]]}}, "notes_on_the_results": {"notes": ["Through its 6 Se, La shares edges with 6 La and 6 Sc, and corners with 6 Sc. Through its 6 Se, Sc shares edges with 6 La and 6 Sc, and corners with 6 La.", "The formation energy is relative to double hcp La, hcp Sc (ferromagnetic in r²SCAN, unlike the real metal; the moments lower that metal by about 40 meV per Sc atom) and trigonal Se.", "The ScSe in the mixture lies 33 meV per atom below a measured form, which is in space group Fm-3m (COD 1537916).", "No lower state came from starting with parallel or opposed spins."]}, "run_times": {"relaxation_and_ground_state": ["The learned potential PET-MAD, first guess at the structure, which DFT may not use (4 atoms): 13 s on 4 vCPUs (Intel Xeon).", "r²SCAN single point, 6 runs: from 7 s (4 atoms, 108 k-points, spin-polarised) to 14 s (8 atoms, 196 k-points, spin-polarised, light settings) on 4 vCPUs (AMD EPYC), summing to 58 s.", "r²SCAN single point, 2 runs (8 atoms, 196 k-points, spin-polarised, light settings): 6 to 8 s each on 16 vCPUs (AMD EPYC).", "r²SCAN relaxation (4 atoms, 500 k-points, 5 steps): 14 s on 4 vCPUs (AMD EPYC).", "r²SCAN relaxation (4 atoms, 2,704 k-points, 5 steps): 12 s on 16 vCPUs (AMD EPYC).", "r²SCAN single point with band energies (4 atoms, 500 k-points, bands at 213 k-points): 11 s on 4 vCPUs (AMD EPYC).", "Together these used 13 vCPU-minutes."]}}